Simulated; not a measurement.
{"formula": "CaGa2SiO6", "space_group": "C2/c", "property": "Bader charges", "method": {"name": "r²SCAN, with Bader's analysis of the density", "program": "our DFT code", "known_error": "In our tests on over 100 crystals, our DFT code's and VASP's mean charges of an element differed by 0.01 e in the median, and by about 0.3 e at most, in perchlorates, where our DFT code's match a calculation with all the electrons."}, "notes": ["Sites are numbered by element in the order of the structure's list, and are given only where an element's atoms differ by 0.05 e or more.", "A Bader charge is not an oxidation state: in a salt it's usually smaller, and in an alloy it also counts how the atoms share the space.", "Our own script averages the atoms' charges, and gives any maximum of the density on a bond between two like atoms of a non-metal or metalloid to those atoms.", "The remaining notes are on the crystal's structure and ground state.", "The gap in r²SCAN is typically 20 to 30% too narrow, by our tests."], "structure": {"cell": {"a": 10.602, "b": 8.864, "c": 6.085, "beta": 117.8}, "sites": [["Ca", "4e", 0, 0.1877, 0.25], ["Ga", "8f", 0.1972, 0.4415, 0.1683], ["Si", "4e", 0, 0.8196, 0.25], ["O", "8f", 0.0968, 0.2723, 0.0009], ["O", "8f", 0.1048, 0.077, 0.6838], ["O", "8f", 0.1604, 0.4145, 0.4331]], "relaxed_in": "r²SCAN", "starting_structure": "a calculated one from the Alexandria database"}, "values": {"mean_charges_e": {"Ca": 1.65, "Ga": 1.97, "Si": 3.33, "O": -1.49}, "charges_of_unlike_sites_e": {"O1": -1.57, "O2": -1.56, "O3": -1.33}, "mean_basin_volumes_Å3": {"Ca": 12.0, "Ga": 9.2, "Si": 2.7, "O": 15.6}}, "ground_state": {"method": "r²SCAN", "program": "our DFT code", "energy_above_hull_meV_per_atom": 73, "magnetic_order": "none"}, "run_times": {"this_property": ["Our DFT code, r²SCAN single point with Bader charges (20 atoms, 150 k-points): 17 s on 16 vCPUs (AMD EPYC)."]}}